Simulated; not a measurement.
{"title": "H₂O adding across the Si–N back bond (to *NH) of (*N)₂(*NH)Si(SH), on β-Si₃N₄(0001) with 6.0 NH₂ and 6.0 NH per nm²", "sort": "addition across a back bond", "process": "chemical etching, by neutral molecules or atoms in a vacuum, with no ions, light or solvent", "equation": "(*N)₂(*NH)Si(SH) + H₂O(g) → (*N)₂Si(OH)(SH)···*NH₂", "notation": "A star marks an atom that is bound to the rest of the solid, a dot a dangling bond, and (g) one molecule or atom in the gas.", "surface": "β-Si₃N₄(0001) with 6.0 NH₂ and 6.0 NH per nm². On the reacting Si atom, SH took the place of NH₂.", "molecules": ["H₂O, water"], "series": [{"series": "A molecule breaks one of a surface atom's bonds (the proton's relay: none; the surface: β-Si₃N₄(0001) with 6.0 NH₂ and 6.0 NH per nm²; the site: 1; the bond: to *NH (a back bond); the atom's end groups: (SH); the atom's bonds to the solid: 3)", "what_changes": "the etchant", "here": "H₂O"}, {"series": "A molecule breaks one of a surface atom's bonds (the etchant: H₂O; the proton's relay: none; the surface: β-Si₃N₄(0001) with 6.0 NH₂ and 6.0 NH per nm²; the site: 1; the bond: to *NH (a back bond); the atom's bonds to the solid: 3)", "what_changes": "the atom's end groups", "here": "(SH)"}, {"series": "A molecule breaks one of a surface atom's bonds (the etchant: H₂O; the proton's relay: none; the atom's end groups: (SH); the atom's bonds to the solid: 3; the kind of bond: one to the solid)", "what_changes": "the surface and its site, and where an atom has unlike bonds the one that breaks", "here": "β-Si₃N₄(0001) with 6.0 NH₂ and 6.0 NH per nm²; site 1; (*N)₂(*NH)Si(SH); bond to *NH (a back bond)"}], "method": {"slab": "The slab was cut from the bulk crystal, with five atomic planes. Its lowest layers are held at the bulk's places, and their cut bonds are capped with H. Its top was annealed with the learned potential PET-MAD-S 1.6, and r²SCAN+rVV10 then chose among several forms. For this record DFT relaxed all but the 60 held atoms of the slab's 158 (Si₄₅N₆₈H₄₄S), in a periodic cell of 13.16 by 13.16 Å at 120° (1.50 nm²) that is 25 Å high. The cell's sides and the held atoms' places were set beforehand, with our DFT code, another plane-wave PAW code.", "dft": "Plane-wave PAW DFT in VASP 6.6.1, with a cutoff of 500 eV, the Γ point alone, Gaussian smearing of 0.01 eV and a dipole correction. Each gas is one molecule in a box, at the same cutoff. The PAW datasets are VASP's H_GW, N_GW_new, O_GW_new, S_h and Si, whose projectors are applied in real space on slabs. Structures were converged on r²SCAN+rVV10's own forces, to 0.03 eV/Å unless a doubt says otherwise, by our optimiser, in which a learned potential only chooses the next point. Each energy is then a single point from a fresh start, with its total moment held at a whole number. Where a closed shell on a slab had orbitals that polarise easily, or a narrow gap, a start with opposed moments was tried too, and a triplet if that won, if the gap was narrow or, in r²SCAN+rVV10, if one atom had filled and empty levels close together. A molecule with a small gap was tried at other total moments. Other methods began from r²SCAN+rVV10's moments, and on a slab kept an open shell's total. The lowest state is given, and that search can miss a lower one. The values in HSE06-D3(BJ), rev-vdW-DF2 and RPBE are such single points on r²SCAN+rVV10's structures, and not those methods' own minima or saddles. RPBE has no dispersion term, so can put a state that dispersion binds, as it does a large adsorbed molecule, far too high. Short launches in RPBE start each run, seed its spins, and print the charges of r²SCAN+rVV10's orbitals, which they then hold still. Their energies and forces, of which VASP can warn, aren't used. HSE06's exact exchange is on VASP's coarser grid (PRECFOCK = Fast), which by an estimate puts about 1% of such cases off by 0.02 to 0.05 eV, or over 10% of a small value.", "search": "Paths were searched with the potential PET-MAD (PET-MAD-S 1.6, learned from r²SCAN without spin), with D3(BJ) added. From 1 choice of reacting atoms it relaxed 179 poses with the bonds half made, tried to climb from 26 of them to saddles, and drove the bonds from 16 other starts, and found 36 paths, repeats included. 4 of the lowest paths were then tried in DFT. The record gives one that runs downhill from the gas if there is one, and otherwise the lowest, preferring those without side reactions. Each saddle has a negative curvature in DFT, and was followed down on both sides. A lower path, or another reaction altogether, may exist. Any barrier between the gas and the path's start wasn't searched for in DFT. Beside those counts, a second search from 40 new starts, with another learned potential, offered DFT one further path. The path that is given came from it. The lowest product was also sought by a second search, from new starts.", "clusters": "A value “on a cluster” is the slab's in HSE06-D3(BJ), plus the named method's less HSE06-D3(BJ)'s on H11N3OSSi2, which is cut from each structure around the reacting atoms, with H on its 7 cut bonds. A gas is its own cluster. Those runs are PySCF's, all-electron and scalar-relativistic (X2C), with density fitting and no counterpoise correction. The functionals are in x2c-TZVPPall with added diffuse functions, and the VV10 and rVV10 terms are evaluated on densities that were converged without them. CCSD(T) is on restricted Hartree–Fock orbitals in x2c-TZVPPall, with a frozen core, and without the empty natural orbitals that MP2 and HSE06 hardly fill. MP2 adds those orbitals and the step to x2c-QZVPPall with diffuse functions, without extrapolating. Whatever the cluster leaves out, such as most of a molecule's binding by dispersion, stays the hybrid's. As a test of the cut, the change from r²SCAN+rVV10 to HSE06-D3(BJ) in the barrier differs by 0.03 eV between cluster and slab, or 1% of that value. In six steps of deposition, ωB97M-V's values on a cluster lay a mean 0.07 eV (6%) from its values on the whole slab in our DFT code, mostly binding more, and 0.19 eV (25%) for one adsorption.", "zero_point_terms": "They are harmonic, from the vibrations of 11 atoms at and around the reacting bonds, with all the others held. DFT's are from central differences of 0.03 Å, which soften the turning of an X–H, so that a free H₂'s or HF's reads up to about 200i cm⁻¹. "}, "known_errors": ["Where 17 saddles from the same search were set against experiments, mostly for small molecules on silicon and metals, r²SCAN+rVV10's energy from the gas was off by 0.38 eV on average (70% of their mean size), and too low in 16. Against seven measured activation energies of eliminations from silanes, halodisilanes and germanes in the gas, r²SCAN+rVV10 with zero-point terms was off by 0.18 eV on average (8%), and missed our mark on the changes between like reactions (0.28 eV off, or about 100% of their mean size). On those molecules ωB97M-V (7%) and CCSD(T) (5%) met our marks. The highest step of one atom's removal didn't predict the measured activation energies of eight whole etches of Si and SiO₂, and missed our mark. Three of those, all by halogens or their atoms, had a stage for which no path to a stable product was found, and the other five were off by 0.8 eV on average (about 80%). These checks, and any counts of repeated searches, are from calculations in our DFT code, another code. The quickest 26 of 28 steps that were searched afresh in both codes had the same sort of outcome, though in one a search found only a part of the path. Their r²SCAN+rVV10 barriers and other energies differed by a mean 0.018 eV (under 2%), and by at most 0.05 eV but for two reaction energies (0.13 and 0.28 eV), whose searches probably found different products. The other 2 weren't compared.", "In a random 44 steps with a whole barrier, a harder search from another seed moved that by a mean 0.04 eV (3%), and lowered no highest saddle by over 0.05 eV, but in two it found only a barrier 0.3 or 0.5 eV (5 or 48%) higher. Of eight with a partial or stray path, it lowered one by 1.05 eV (75% of those barriers' mean). Of 11 with no barrier, it gave a saddle in one. ", "Energies are electronic ones, extrapolated to no smearing, with no zero-point, thermal or entropy terms and no spin–orbit coupling. They hold for this slab and coverage, and the slab's size wasn't varied for this case."], "doubts": ["The crystal's own narrow channels run straight through the slab, to its held back."], "reacting_bonds": {"mechanism_searched": "The reacting Si atom gains OH, and its N gains H. The learned potential found no product in which those two stay apart, so they may keep a dative bond (···).", "site_and_mechanism": "directly", "bonds_to_form": ["Si85–O159", "N99–H160"], "bonds_to_break": ["O159–H160"], "bonds_free_to_break_or_stay": ["Si85–N99"]}, "outcome": "One saddle was found on the path.", "values": [{"quantity": "barrier", "definition": "The energy of the saddle less that of the path's start.", "eV": {"r²SCAN+rVV10": 1.81, "CCSD(T) on a cluster": 2.03, "HSE06-D3(BJ)": 1.88, "rev-vdW-DF2": 1.75, "RPBE": 2.2, "ωB97M-V on a cluster": 1.96}, "agreement": "The slab's 3 methods with dispersion span 0.13 eV, or 7% of r²SCAN+rVV10's value.", "zero_point_term_to_add_eV": {"r²SCAN+rVV10": -0.08}}, {"quantity": "saddle's energy from the gas", "definition": "The energy of the saddle less that of the reactants apart. It's negative where the saddle lies below the gas's level.", "eV": {"r²SCAN+rVV10": 1.36, "CCSD(T) on a cluster": 1.64, "HSE06-D3(BJ)": 1.48, "rev-vdW-DF2": 1.36, "RPBE": 2.08, "ωB97M-V on a cluster": 1.56}, "agreement": "The slab's 3 methods with dispersion agree on the sign, and span 0.12 eV, or 9% of r²SCAN+rVV10's value. RPBE, without dispersion, has the same sign as r²SCAN+rVV10.", "zero_point_term_to_add_eV": {"r²SCAN+rVV10": 0.0}}, {"quantity": "reverse barrier", "definition": "The energy of the saddle less that of the path's end.", "eV": {"r²SCAN+rVV10": 0.67, "CCSD(T) on a cluster": 0.82, "HSE06-D3(BJ)": 0.68, "rev-vdW-DF2": 0.65, "RPBE": 0.64, "ωB97M-V on a cluster": 0.78}, "agreement": "The slab's 3 methods with dispersion span 0.03 eV, or 4% of r²SCAN+rVV10's value.", "zero_point_term_to_add_eV": {"r²SCAN+rVV10": -0.16}}, {"quantity": "adsorption energy"}, {"quantity": "reaction energy", "definition": "The energy of the path's end less that of the reactants apart. It's negative where the step releases energy. The product is the minimum in which this path ends, and may not be the lowest.", "eV": {"r²SCAN+rVV10": 0.69, "CCSD(T) on a cluster": 0.82, "HSE06-D3(BJ)": 0.8, "rev-vdW-DF2": 0.71, "RPBE": 1.44, "ωB97M-V on a cluster": 0.79}, "agreement": "The slab's 3 methods with dispersion agree on the sign, and span 0.11 eV, or 16% of r²SCAN+rVV10's value. RPBE, without dispersion, has the same sign as r²SCAN+rVV10.", "zero_point_term_to_add_eV": {"r²SCAN+rVV10": 0.16}}], "notes": ["A separate search over sites and conformers found no product of this equation alone that lies more than 0.05 eV below this path's."], "states": {"about": "All of these are r²SCAN+rVV10's, unless a key names another method. An atom's number is its place in the cell, and a bonded neighbour is any atom within about 1.3 times the sum of the covalent radii, which at a saddle can be a mere contact. Energies count from the surface before the step, with any arriving gas far away. An imaginary wavenumber is from DFT's curvature along a direction that the optimiser's model gave, so its size is roughly a lower limit. Stiff vibrations are the harmonic ones above 1300 cm⁻¹, of the atoms around the reacting bonds alone. A slab's gap and edges are those of the whole thin slab at its k-points, surface states and underside included, so they aren't the material's own. Where a molecule has no bound empty level, its LUMO is a state of its box. The dipole is the whole cell's, and is positive where its positive end is on top. Bader's charges are from VASP's smooth valence density, in basins that critic2 found, and in tests lay up to 0.23 e from those of our DFT code (about 6% of Si's, and 10% of H's). ", "in_order": [{"state": "the surface before the step", "is": "a minimum", "lengths_Å": {"Si85–N99": 1.7}, "stiff_vibrations_per_cm": [2632, 3404], "bonded_neighbours_Å": {"Si85": "N99 1.70, N94 1.72, N79 1.73, S157 2.16", "N99": "H132 1.02, Si85 1.70, Si72 1.71"}, "bader_charges_e": {"Si85": 3.0, "N99": -2.02}, "gap_eV": {"r²SCAN+rVV10": 3.91, "HSE06-D3(BJ)": 4.36}, "band_edges_from_the_vacuum_eV": {"r²SCAN+rVV10": {"highest_filled": -4.55, "lowest_empty": -0.64}, "HSE06-D3(BJ)": {"highest_filled": -5.16, "lowest_empty": -0.8}}, "dipole_e_Å": 0.5, "angles_deg": {"Si85–N99–Si72": 128}}, {"state": "the arriving gas", "is": "a molecule of H₂O", "lengths_Å": {"O159–H160": 0.96}, "stiff_vibrations_per_cm": [1629, 3778, 3882], "bonded_neighbours_Å": {"O159": "H160 0.96, H161 0.96", "H160": "O159 0.96"}, "bader_charges_e": {"O159": -1.25, "H160": 0.62}, "homo_lumo_gap_eV": {"r²SCAN+rVV10": 7.19, "HSE06-D3(BJ)": 7.95}}, {"state": "the path's start", "is": "a minimum", "lengths_Å": {"Si85–O159": 6.0, "N99–H160": 4.4, "O159–H160": 1.0, "Si85–N99": 1.7}, "stiff_vibrations_per_cm": [1658, 2637, 3090, 3367, 3837], "bonded_neighbours_Å": {"Si85": "N99 1.70, N94 1.72, N79 1.73, S157 2.16", "N99": "H132 1.02, Si85 1.70, Si72 1.71", "O159": "H161 0.96, H160 1.00", "H160": "O159 1.00"}, "bader_charges_e": {"Si85": 3.0, "N99": -2.02, "O159": -1.32, "H160": 0.65, "sum over the atoms from the gas": -0.05}, "gap_eV": {"r²SCAN+rVV10": 3.88, "HSE06-D3(BJ)": 4.37}, "dipole_e_Å": 0.47}, {"state": "the saddle", "is": "a saddle", "energy_eV": 1.36, "lengths_Å": {"Si85–O159": 1.93, "N99–H160": 1.26, "O159–H160": 1.19, "Si85–N99": 1.82}, "angles_deg": {"H160–O159–Si85": 73, "N99–Si85–O159": 75, "O159–H160–N99": 136, "Si85–N99–H160": 76}, "imaginary_wavenumber_per_cm": 1028, "stiff_vibrations_per_cm": [1482, 1854, 2662, 3142, 3336], "bonded_neighbours_Å": {"Si85": "N94 1.77, N79 1.79, N99 1.82, O159 1.93, S157 2.25", "N99": "H132 1.02, H160 1.26, Si72 1.73, Si85 1.82", "O159": "H161 0.99, H160 1.19, Si85 1.93", "H160": "O159 1.19, N99 1.26"}, "bader_charges_e": {"Si85": 3.0, "N99": -1.94, "O159": -1.43, "H160": 0.58, "sum over the atoms from the gas": -0.2}, "gap_eV": {"r²SCAN+rVV10": 3.95, "HSE06-D3(BJ)": 4.44}, "dipole_e_Å": 0.4}, {"state": "the path's end", "is": "a minimum", "energy_eV": 0.69, "lengths_Å": {"Si85–O159": 1.73, "N99–H160": 1.04, "O159–H160": 2.09, "Si85–N99": 1.85}, "stiff_vibrations_per_cm": [1649, 2646, 3072, 3139, 3409], "bonded_neighbours_Å": {"Si85": "O159 1.73, N79 1.82, N94 1.84, N99 1.85, S157 2.27", "N99": "H132 1.03, H160 1.04, Si72 1.78, Si85 1.85", "O159": "H161 0.98, Si85 1.73", "H160": "N99 1.04"}, "bader_charges_e": {"Si85": 3.02, "N99": -1.83, "O159": -1.5, "H160": 0.51, "sum over the atoms from the gas": -0.34}, "gap_eV": {"r²SCAN+rVV10": 3.94, "HSE06-D3(BJ)": 4.43}, "dipole_e_Å": 0.39}]}, "structures": {"about": "Positions in Å of the reacting groups and the atoms that hold them, with the vacuum along +z. The minima and saddles are r²SCAN+rVV10's. The slab is periodic in its plane, so two bonded atoms may be printed a cell apart.", "the path's start": "Si72 -1.17 2.41 11.55; N79 1.95 1.37 11.57; Si85 1.52 2.23 13.01; N94 2.20 3.80 13.15; N99 -0.17 2.43 12.94; H132 -0.49 3.13 13.61; S157 2.02 1.41 14.94; O159 -2.21 -1.30 16.11; H160 -2.17 -0.42 15.64; H161 -2.11 -1.10 17.05", "the path's end": "Si72 -1.23 2.45 11.50; N79 1.91 1.36 11.62; Si85 1.38 2.02 13.23; N94 2.11 3.71 13.09; N99 -0.34 2.66 13.03; H132 -0.45 3.62 13.39; S157 2.46 1.98 15.23; O159 0.53 0.62 13.77; H160 -0.92 2.12 13.70; H161 1.13 -0.15 13.71"}, "run_times": ["relaxations with the learned potential PET-MAD and D3(BJ) (158 atoms): 125 s on 8 vCPUs (AMD EPYC).", "search for the lowest product with the learned potential PET-MAD and D3(BJ), 2 runs (161 atoms): 849 to 1,071 s each on 16 vCPUs (AMD EPYC).", "search for the step's paths with the learned potential PET-MAD and D3(BJ) (161 atoms): 5,428 s on 16 vCPUs (AMD EPYC).", "starts for a second search with the learned potential PET-MAD and D3(BJ) (161 atoms): 620 s on 8 vCPUs (AMD EPYC).", "searches for saddles and their ends with a learned potential, and not DFT (161 atoms): 210 s on one shared H100.", "single points on a second search's paths with the learned potential PET-MAD and D3(BJ) (161 atoms): 94 s on 4 vCPUs (AMD EPYC).", "first guesses at the step's saddles with the learned potential PET-MAD and D3(BJ) (161 atoms): 830 s on 16 vCPUs (AMD EPYC).", "relaxations with a learned potential, and not DFT (161 atoms): 33 s on one shared H100.", "checks of the proposed structures with the learned potential PET-MAD and D3(BJ) (161 atoms): 36 s on 8 vCPUs (AMD EPYC).", "single points of a molecule or a capped cluster in HSE06-D3(BJ), ωB97M-V, r²SCAN+rVV10, in a triple-zeta basis, in PySCF, 5 runs (3 to 18 atoms): 12 to 118 s each on 8 vCPUs (AMD EPYC).", "CCSD(T) of a molecule or a capped cluster in a triple-zeta basis, with MP2 in a quadruple-zeta one, in PySCF, 2 runs (3 to 15 atoms): 6 to 191 s each on 8 vCPUs (AMD EPYC).", "CCSD(T) of a molecule or a capped cluster in a triple-zeta basis, with MP2 in a quadruple-zeta one, in PySCF, 3 runs (18 atoms): 302 to 455 s each on 16 vCPUs (AMD EPYC, Intel Xeon)."]}